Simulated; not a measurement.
{"formula": "YInAl2", "space_group": "P4/mmm", "property": "orbital make-up of the electronic states", "method": {"name": "r²SCAN, with Löwdin's projections of the states", "program": "our DFT code", "known_error": "In our tests on 61 crystals, our DFT code and VASP agreed within 0.05 eV on a centre and 1 point on a share nine times in ten, but another choice of orbitals often changes a share by 10 to 60% of itself, and typically moves a centre by 0.1 eV, or by 0.3 for an early metal's d and 0.7 for a metal's p."}, "notes": ["Our DFT code projects the states on free atoms' orbitals, made orthogonal by Löwdin's method, and our own script averages over energy, so counts and shares are approximate.", "A shell's centre is the mean energy of the middle 80% of its filled states, over all its element's atoms, and its marks are the means around their 10% and 90% points. Its count includes its share of the bonds, so a formally empty shell has one too.", "Energies are from the Fermi level, and states are counted down to −17 eV. A shell may have gaps between its marks, so its centre is a mean and needn't be a level. Weight in a distant band can pull a mark far out, and the centre too.", "Densities of states are of both spins, and are converged to about 5%, except beside narrow peaks and in dips. Those at the Fermi level are averaged over about 0.1 eV, so beside a steep edge they take in its tail.", "The rest of the states lies in shells that aren't named, such as most elements' outer s, or in no orbital, as between the atoms. Most metals' empty p shells aren't projected on, so their neighbours' counts and shares take in part of that weight.", "The d shell of Y is wide enough to take in part of the neighbours' states, so its weight in the filled states and at the Fermi level can be too high.", "These states are calculated without spin–orbit coupling, which would split In 5p."], "structure": {"cell": {"a": 4.395, "c": 4.316}, "sites": [["Y", "1a", 0, 0, 0], ["In", "1c", 0.5, 0.5, 0], ["Al", "2e", 0, 0.5, 0.5]], "relaxed_in": "r²SCAN", "starting_structure": "a calculated one from the Alexandria database"}, "values": {"filled_shells": {"Y 4d": {"electrons_per_atom": 2.6, "centre_eV": -2.44, "lower_mark_eV": -5.8, "upper_mark_eV": -0.5}, "In 5s": {"electrons_per_atom": 1.0, "centre_eV": -6.16, "lower_mark_eV": -8.8, "upper_mark_eV": -2.7}, "In 5p": {"electrons_per_atom": 2.0, "centre_eV": -3.41, "lower_mark_eV": -7.2, "upper_mark_eV": -1.0}, "Al 3p": {"electrons_per_atom": 2.0, "centre_eV": -3.23, "lower_mark_eV": -7.4, "upper_mark_eV": -0.9}}, "states_at_the_fermi_level_per_eV_per_atom": 0.34, "mean_states_per_eV_per_atom_in_ranges_from_the_fermi_level": {"−1.5 to 0 eV": 0.35, "−0.3 to 0 eV": 0.33, "0 to 0.3 eV": 0.37, "0 to 1.5 eV": 0.42}, "shares_at_the_fermi_level_percent": {"Y 4d": 34, "Al 3p": 30, "In 5p": 14, "In 5s": 4, "the rest": 17}, "states_at_the_fermi_level_per_eV_per_atom_of_its_element": {"Y 4d": 0.47, "In 5s": 0.057, "In 5p": 0.19, "Al 3p": 0.21}}, "ground_state": {"method": "r²SCAN", "program": "our DFT code", "energy_above_hull_meV_per_atom": 64, "magnetic_order": "none"}, "notes_on_the_results": {"notes": ["Within 1.5 eV of the Fermi level the density of states, per eV and atom and averaged over about 0.1 eV, is highest (0.62) at the lower end of that range. Within 1.5 eV of the Fermi level it is lowest (0.29) at −0.55 eV."]}, "run_times": {"this_property": ["Our DFT code, r²SCAN single point with density of states (4 atoms, 8×8×8 k-mesh, 15×15×15 k-mesh for the density of states): 16 s on 4 vCPUs (AMD EPYC)."]}}